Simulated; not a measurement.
{"formula": "CaNiF4", "space_group": "I4/mcm", "property": "orbital make-up of the electronic states", "method": {"name": "r²SCAN+U (U = 2.4 eV on Ni), with Löwdin's projections of the states", "program": "our DFT code", "known_error": "In our tests on eleven compounds of Cr to Ni, VASP's U, which acts on other orbitals than our DFT code's, gave the d states 1 to 9 points more of the valence edge, in one made the lowest empty state another band's, and moved the d states' centre up by up to 0.4 eV and the anion's p down by up to 0.6 in the five where those were compared, while another choice of orbitals often changes a share by 10 to 60% of itself."}, "notes": ["Our DFT code projects the states on free atoms' orbitals, made orthogonal by Löwdin's method, and our own script averages over energy, so counts and shares are approximate.", "A shell's centre is the mean energy of the middle 80% of its filled states, over all its element's atoms, and its marks are the means around their 10% and 90% points. Its count includes its share of the bonds, so a formally empty shell has one too.", "What a shell has below the lowest energy that is counted, as in the 2s bands of N, O and F, is left out, so its count can be short.", "Energies are from the valence-band top, and states are counted down to −12 eV. A shell may have gaps between its marks, so its centre is a mean and needn't be a level. Weight in a distant band can pull a mark far out, and the centre too.", "The U lowers the filled states of the shell that it acts on and raises the empty ones, so these figures depend on its size.", "The shares of the highest filled and the lowest empty state are means over any states that are degenerate with them. Those within 0.3 eV can differ, since a flatter band nearby can outweigh that state.", "The rest of the states lies in shells that aren't named, such as most elements' outer s, or in no orbital, as between the atoms. Most metals' empty p shells aren't projected on, so their neighbours' counts and shares take in part of that weight.", "The empty d shell of Ca is projected on for the shares, and not for the counts.", "The d shell of Ca is wide enough to take in part of the neighbours' states, so its weight in the filled states can be too high.", "The remaining notes are on the crystal's structure and ground state.", "In our tests on five chlorides and bromides, the gap in r²SCAN with a U was up to 1.5 eV too narrow. We have tested no fluoride, whose gap may be several eV too narrow.", "r²SCAN+U can choose the wrong magnetic order, or give one to a crystal that really has none."], "caution": "The crystal's structure or ground state is in some doubt; see the notes after the results.", "values": {"filled_shells": {"Ni 3d": {"electrons_per_atom": 8.1, "centre_eV": -2.07, "lower_mark_eV": -4.7, "upper_mark_eV": -0.5}, "F 2p": {"electrons_per_atom": 5.8, "centre_eV": -2.69, "lower_mark_eV": -4.2, "upper_mark_eV": -1.3}}, "shares_within_0.3_eV_of_the_valence_band_top_percent": {"F 2p": 59, "Ni 3d": 38, "Ca 3d": 1, "the rest": 2}, "shares_within_0.3_eV_of_the_conduction_band_bottom_percent": {"Ni 3d": 89, "F 2p": 3, "the rest": 7}, "shares_of_the_highest_filled_state_percent": {"F 2p": 62, "Ni 3d": 37, "the rest": 1}, "shares_of_the_lowest_empty_state_percent": {"Ni 3d": 75, "F 2p": 4, "the rest": 21}, "other_spins_edge_below_the_valence_band_top_eV": 0.32, "other_spins_edge_above_the_conduction_band_bottom_eV": 1.79, "top_and_bottom_have_opposite_spins": true}, "structure": {"cell": {"a": 5.331, "c": 10.442}, "sites": [["Ca", "4a", 0, 0, 0.25], ["Ni", "4d", 0, 0.5, 0], ["F", "16l", 0.1927, 0.6927, 0.1248]], "relaxed_in": "r²SCAN+U (U = 2.4 eV on Ni)", "starting_structure": "a calculated one from the Materials Project"}, "ground_state": {"method": "r²SCAN+U", "program": "our DFT code", "energy_above_hull_meV_per_atom": 87, "magnetic_order": "ferromagnetic", "kind_of_order_is_decided_in_this_method": false}, "notes_on_the_results": {"notes": ["The remaining notes are on the crystal's structure and ground state.", "Another structure of this formula, one built by analogy with a form of BaNiF₄, in space group Cmc2_1, lies 19 meV per atom below the crystal.", "The magnetic order is undecided, since the lowest states are too close to rank with confidence.", "The gap depends on the order: in r²SCAN+U and on the same k-points, another state, with opposed spins and no net moment, has a gap that is 0.20 eV wider.", "The electrons with a U may settle in several states, and this is the lowest that a search found in this cell."]}, "run_times": {"this_property": ["Our DFT code, r²SCAN+U single point with density of states, 2 runs (12 atoms, 6×6×6 k-mesh, 12×12×12 k-mesh for the density of states, spin-polarised): 38 to 39 s each on 16 vCPUs (Intel Xeon).", "Of these, the runs added for the analysis of the shells (methods run: r²SCAN+U) used 10 vCPU-minutes.", "Of these, the runs added for the analysis of the band edges (methods run: r²SCAN+U) used 10 vCPU-minutes.", "A calculation may also rest on runs that weren't added for it."]}}